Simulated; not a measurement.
{"formula": "La5Sb2As2", "space_group": "Cmce", "property": "orbital make-up of the electronic states", "method": {"name": "r²SCAN+rVV10, with Löwdin's projections of the states", "program": "our DFT code", "known_error": "In our tests on 61 crystals, our DFT code and VASP agreed within 0.05 eV on a centre and 1 point on a share nine times in ten, but another choice of orbitals often changes a share by 10 to 60% of itself, and typically moves a centre by 0.1 eV, or by 0.3 for an early metal's d and 0.7 for a metal's p."}, "notes": ["Our DFT code projects the states on free atoms' orbitals, made orthogonal by Löwdin's method, and our own script averages over energy, so counts and shares are approximate.", "A shell's centre is the mean energy of the middle 80% of its filled states, over all its element's atoms, and its marks are the means around their 10% and 90% points. Its count includes its share of the bonds, so a formally empty shell has one too.", "Energies are from the Fermi level, and states are counted down to −12 eV, or −17 for La 5d, Sb 5s, Sb 5p, As 4s and As 4p. A shell may have gaps between its marks, so its centre is a mean and needn't be a level. Weight in a distant band can pull a mark far out, and the centre too.", "Densities of states are of both spins, and are converged to about 5%, except beside narrow peaks and in dips. Those at the Fermi level are averaged over about 0.1 eV, so beside a steep edge they take in its tail.", "The rest of the states lies in shells that aren't named, such as most elements' outer s, or in no orbital, as between the atoms. Most metals' empty p shells aren't projected on, so their neighbours' counts and shares take in part of that weight.", "The d shell of La is wide enough to take in part of the neighbours' states, so its weight in the filled states and at the Fermi level can be too high.", "The f shell of La is empty in the free atom, so its count is mixed in from other states, and its weight in the filled states and at the Fermi level depends much on the projection.", "These states are calculated without spin–orbit coupling, which would split Sb 5p."], "values": {"filled_shells": {"La 5d": {"electrons_per_atom": 2.1, "centre_eV": null, "lower_mark_eV": null, "upper_mark_eV": -0.1}, "La 4f": {"electrons_per_atom": 0.2, "centre_eV": -1.88, "lower_mark_eV": -4.5, "upper_mark_eV": -0.2}, "Sb 5s": {"electrons_per_atom": 1.5, "centre_eV": -9.2, "lower_mark_eV": -9.4, "upper_mark_eV": -8.7}, "Sb 5p": {"electrons_per_atom": 3.7, "centre_eV": -2.42, "lower_mark_eV": -3.5, "upper_mark_eV": -1.5}, "As 4s": {"electrons_per_atom": 1.5, "centre_eV": -10.7, "lower_mark_eV": -11.0, "upper_mark_eV": -10.2}, "As 4p": {"electrons_per_atom": 3.7, "centre_eV": -2.81, "lower_mark_eV": -3.8, "upper_mark_eV": -1.7}}, "states_at_the_fermi_level_per_eV_per_atom": 0.89, "mean_states_per_eV_per_atom_in_ranges_from_the_fermi_level": {"−1.5 to 0 eV": 0.34, "−0.3 to 0 eV": 0.98, "0 to 0.3 eV": 0.95, "0 to 1.5 eV": 1.07}, "shares_at_the_fermi_level_percent": {"La 5d": 83, "La 4f": 7, "As 4p": 3, "Sb 5p": 2, "the rest": 5}, "states_at_the_fermi_level_per_eV_per_atom_of_its_element": {"La 5d": 1.34, "La 4f": 0.11, "Sb 5s": 0.008, "Sb 5p": 0.098, "As 4s": 0.01, "As 4p": 0.11}}, "structure": {"cell": {"a": 15.898, "b": 8.278, "c": 8.388}, "sites": [["La", "4a", 0, 0, 0], ["La", "16g", 0.1297, 0.1594, 0.3425], ["Sb", "8d", 0.2015, 0, 0], ["As", "8f", 0, 0.1485, 0.6476]], "relaxed_in": "r²SCAN+rVV10", "starting_structure": "a calculated one from the Alexandria database"}, "ground_state": {"method": "r²SCAN+rVV10", "program": "our DFT code", "energy_above_hull_meV_per_atom": 88, "magnetic_order": "none"}, "notes_on_the_results": {"notes": ["Part of La 5d lies far down, among the s bands, which pull its lower mark down to −6.9 eV, and can pull its centre too, which comes out at −2.27 eV, so neither is given as a value.", "Within 1.5 eV of the Fermi level the density of states, per eV and atom and averaged over about 0.1 eV, is highest (2.55) at the upper end of that range. Unaveraged, it is under 0.002, as in a gap or a very light band, from about −0.92 to −0.42 eV."]}, "run_times": {"this_property": ["Our DFT code, r²SCAN+rVV10 single point with density of states (18 atoms, 5×5×5 k-mesh, 648-point k-mesh for the density of states): 3.2 min on 16 vCPUs (Intel Xeon)."]}}